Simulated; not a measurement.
{"formula": "BiTeCl", "space_group": "P6_3mc", "property": "electronic permittivity and Born charges", "method": {"name": "HSE06 perturbation theory, with the ions held, on the structure from r²SCAN+rVV10", "program": "dft", "known_error": "In our tests of HSE06 on 19 crystals without moments, the electronic permittivity was typically 2% from the measured one, and at worst 35% too low."}, "notes": ["The indices and the reflectance, at normal incidence, hold well below the gap and above the vibrations, and the polarisability is by Clausius and Mossotti's relation. A single permittivity is a mean over directions, and the single index and the reflectance follow from the mean electronic permittivity. The principal indices are listed lowest first, and the birefringence is their spread.", "Tensors have x along a and y in the plane of a and b, and a Born tensor is that of the atom at its site's listed position, with a row for each direction of the field.", "The structure's stability wasn't tested in HSE06.", "The remaining notes are on the crystal's structure and ground state.", "Without spin–orbit coupling, the gap in r²SCAN+rVV10 of a compound of Pb, Bi or Po can be far wider than the real one, as it is in PbTe and Bi₂Te₃.", "With spin–orbit coupling a gap in r²SCAN+rVV10 is usually too narrow, so it needn't be nearer the real one than the gap without."], "caution": "Some of these results are doubtful; see the notes after them.", "values": {"electronic_permittivity": 8.16, "refractive_index": 2.86, "principal_refractive_indices": [2.277, 3.106, 3.106], "birefringence": 0.829, "reflectance_below_the_gap": 0.232, "electronic_polarisability_Å3_per_formula_unit": 16.7, "electronic_permittivity_tensor": [[9.65, 0, 0], [0, 9.65, 0], [0, 0, 5.19]], "born_charges_e": [{"site": "Bi", "mean": 3.9, "tensor": [[4.95, 0, 0], [0, 4.95, 0], [0, 0, 1.8]]}, {"site": "Te", "mean": -1.32, "tensor": [[-1.98, 0, 0], [0, -1.98, 0], [0, 0, 0.01]]}, {"site": "Cl", "mean": -2.58, "tensor": [[-2.97, 0, 0], [0, -2.97, 0], [0, 0, -1.81]]}]}, "structure": {"cell": {"a": 4.257, "c": 12.628}, "sites": [["Bi", "2b", "1/3", "2/3", 0], ["Te", "2b", "1/3", "2/3", 0.3619], ["Cl", "2a", 0, 0, 0.1324]], "relaxed_in": "r²SCAN+rVV10", "starting_structure": "a calculated one from the Materials Project"}, "ground_state": {"method": "r²SCAN+rVV10", "program": "dft", "energy_above_hull_meV_per_atom": 0, "magnetic_order": "none"}, "notes_on_the_results": {"notes": ["Spin–orbit coupling more than halves the gap in r²SCAN+rVV10, so these values, which leave it out, may be far off."]}, "run_times": {"this_property": ["HSE06 single point (6 atoms, 32 k-points): 13 s on 16 vCPUs (AMD EPYC).", "HSE06 DFPT permittivity and Born charges with their ground state (6 atoms, 32 k-points, 400-point k-mesh for the field's response in a reduced basis, 576-point k-mesh for the sum of the electric susceptibility, 9-point k-mesh for the exact exchange in that response): 7.1 min on 32 vCPUs (AMD EPYC).", "Together these used 3.9 vCPU-hours."]}}